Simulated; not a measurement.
{"material": "amorphous SiO₂/largely crystalline HfO₂ with an oxide layer of 75% Na and 25% Sn", "family": "dipole layers between amorphous silica and largely crystalline hafnia", "design": {"dopant": "Sn", "codopant": "Na", "share": 75}, "added_cations_1e14_per_cm2": {"Na": 5.44, "Sn": 1.81}, "method": "Learned potentials made this structure. NEP89 quenched the two films, and PET-MAD relaxed them, and then, with every mass set to 25 u, melted the middle of the stack at 5000 K, held it at 3200 K for 4.5 ps, cooled it to 1400 K in 9 ps and then to 100 K, and relaxed it. r²SCAN at 500 eV (PAW, Γ point, dipole correction) then relaxed it for up to 12 steps, towards 0.12 eV/Å. Atoms tagged 0 stayed where the potentials put them, and those tagged 2 moved as one body. The undoped stacks' and crystalline oxides' values were calculated beforehand in the DFT code, with the same PAW files. A threshold shift is the vacuum step of a blank, which is the same stack with a layer of HfO₂, less this stack's.", "check_against_measurements": "This method missed its check: for six elements, differences between mean shifts were 0.32 V off, where 0.25 was allowed and predicting no change gives 0.44. That supports a large change's direction, and not its size. The other quantities are unchecked. No measured shift was compared for Na. No measured shift was compared for Sn.", "limits": "There is no silicon channel, gate metal or fixed charge, and the layer was put at the interface by hand. The potentials have no explicit long-range electrostatics. PET-MAD's energies favour large dipoles more than r²SCAN's do, so it probably exaggerates differences between layers. The slab's free faces can set its gap. The melt's height is fixed by an assumed volume for each oxide, which the added thickness mostly repeats.", "note": "This is one small glass. Its step scatters from glass to glass by 0.6 to 1.2 V, depending on the layer, so only the mean of many is a prediction. A state's shares are as the DFT code divides it among the atoms, and another division would give other shares.", "zero_of_the_shifts": "The blank only adds HfO₂ to HfO₂, which should shift nothing, yet its vacuum step lies 0.26 ± 0.05 V from that of the stack with no layer, for an unknown cause. So the zero of these shifts is unsure by about that much, and those from the blank were mostly more negative than the measured ones.", "threshold_shift_of_all_cells_V": {"mean": -1.238, "standard_error": 0.077, "cells": 121, "mean_from_the_stack_with_no_layer": -0.966}, "left_out_of_the_mean_because": "the gap was under 0.2 eV", "r2SCAN": {"vacuum_step_hafnia_less_silica_eV": -0.838, "slab_gap_eV": 0.003, "highest_filled_state_shares": {"Si": 0.01, "O": 0.95, "Hf": 0.03, "Na": 0.0, "Sn": 0.01}, "lowest_empty_state_shares": {"Si": 0.02, "O": 0.89, "Hf": 0.02, "Na": 0.01, "Sn": 0.07}, "threshold_shift_V": -1.137, "largest_force_left_eV_per_angstrom": 0.089, "dopants": {"Na": {"effective_coordination_number": 4.26, "oxygen_bond_angstrom": 2.406, "share_of_its_oxygens_on_Si": 0.67, "share_of_its_oxygens_on_Hf": 0.48}, "Sn": {"effective_coordination_number": 3.88, "oxygen_bond_angstrom": 2.041, "share_of_its_oxygens_on_Si": 0.75, "share_of_its_oxygens_on_Hf": 0.25}}, "Si_O_Si_bridges": 41, "oxygens_on_one_Si": 14, "O_O_bonds": 0}, "structure_from_the_learned_potentials": {"cell_angstrom": [10.5, 10.5, 29.0], "elements": "Si Si O O O Si O Si Si O O Si O O Si O O O O O O Si O O Si Si Si Si O O O Si O O O O Si O Si O O O O O Si O O O Si O O Si O Si O O Si O O O Si O Si O O O O O Si O Si O O O O Hf O Hf O Hf O O Hf O Hf Hf O O Hf O O O Hf O Hf O Hf O O O Hf O Hf O Hf Hf O Hf O O O O O O O O O O O O Hf O O O O Hf Hf O O Hf O O O Hf Hf Hf O Hf O O Hf O O O Na Na Na Na Sn O O O O O O O Sn Na Na", "tags": "011011000100011110110110101111011001110111111100100100111010000011000100212111112222122221121212211111221112212111212121221212121222212221112211111111111111111", "positions_angstrom": [[5.265, 9.789, 6.506], [7.587, 5.744, 9.554], [0.801, 6.608, 13.844], [4.364, 3.748, 6.91], [8.673, 5.263, 10.683], [8.352, 2.85, 14.641], [2.082, 4.79, 7.561], [4.171, 7.804, 8.519], [0.012, 1.104, 7.232], [0.607, 1.097, 12.923], [4.382, 6.175, 8.238], [0.307, 8.926, 6.241], [2.952, 1.602, 7.715], [10.164, 8.652, 12.655], [8.912, 8.679, 11.689], [5.708, 2.501, 16.179], [6.317, 5.507, 12.757], [5.263, 8.869, 7.883], [2.956, 5.553, 12.986], [8.295, 10.171, 11.548], [6.665, 4.502, 9.031], [3.883, 8.486, 11.646], [1.818, 2.963, 9.422], [0.81, 10.486, 6.344], [0.941, 0.488, 14.459], [8.231, 9.89, 6.478], [1.672, 6.457, 12.505], [6.422, 6.901, 11.966], [4.509, 3.579, 13.51], [10.296, 3.279, 11.407], [0.596, 0.721, 8.73], [5.944, 3.945, 12.814], [8.575, 3.641, 16.011], [3.448, 6.298, 5.87], [4.139, 8.991, 5.579], [7.735, 7.744, 12.402], [0.386, 2.687, 12.783], [7.609, 2.045, 9.986], [2.056, 1.378, 9.048], [2.397, 7.8, 11.929], [5.054, 7.609, 12.359], [1.91, 9.731, 14.145], [6.555, 6.716, 10.349], [10.127, 10.243, 15.037], [10.207, 4.701, 10.644], [1.911, 3.234, 12.962], [1.498, 8.148, 5.45], [10.365, 4.466, 9.037], [6.686, 1.213, 16.195], [6.758, 9.815, 5.819], [2.825, 8.132, 7.66], [6.41, 3.09, 9.81], [8.307, 6.558, 8.33], [2.994, 7.885, 6.053], [4.059, 8.185, 10.046], [2.7, 0.588, 10.218], [2.979, 4.143, 13.791], [8.932, 0.849, 6.869], [0.786, 5.725, 11.31], [9.318, 9.075, 5.552], [3.603, 5.219, 7.13], [0.397, 2.699, 7.122], [4.455, 2.186, 7.517], [5.073, 0.924, 6.68], [5.763, 3.344, 11.302], [9.242, 8.212, 10.103], [5.297, 2.321, 8.916], [10.45, 8.149, 7.659], [1.056, 3.74, 8.231], [4.056, 9.924, 12.243], [9.045, 8.014, 8.489], [8.076, 9.159, 7.911], [2.068, 5.686, 23.49], [5.522, 7.529, 16.222], [9.063, 5.686, 23.487], [9.323, 8.484, 17.982], [3.408, 2.269, 17.78], [3.965, 5.869, 19.386], [3.54, 7.505, 18.396], [7.317, 0.394, 19.379], [9.057, 2.876, 23.546], [2.062, 0.435, 23.496], [0.314, 1.727, 23.124], [0.318, 0.474, 21.541], [9.034, 3.139, 17.99], [9.07, 9.565, 22.027], [9.068, 0.437, 23.498], [0.314, 3.2, 21.738], [3.816, 6.976, 23.123], [5.535, 1.764, 19.29], [5.48, 4.498, 19.946], [5.565, 8.125, 23.55], [7.253, 5.65, 19.453], [5.561, 0.435, 23.483], [2.054, 8.774, 17.96], [7.323, 0.468, 21.54], [2.066, 4.313, 22.019], [0.328, 4.445, 17.71], [2.118, 4.996, 19.867], [7.429, 9.252, 18.064], [5.281, 3.27, 17.952], [5.553, 9.809, 19.89], [9.061, 4.311, 22.021], [7.301, 5.722, 21.54], [0.271, 5.631, 19.31], [3.668, 0.782, 19.377], [8.97, 1.785, 19.584], [5.558, 4.315, 22.023], [2.068, 2.878, 23.547], [0.648, 7.472, 18.753], [2.066, 8.128, 23.549], [0.306, 9.899, 17.863], [2.083, 9.762, 19.893], [3.735, 9.997, 17.774], [7.32, 8.446, 21.738], [7.608, 1.452, 17.562], [5.561, 5.683, 23.501], [9.103, 9.732, 19.903], [3.803, 0.466, 21.535], [1.804, 8.011, 16.171], [5.566, 9.557, 22.02], [5.558, 2.876, 23.547], [4.055, 4.829, 17.728], [3.816, 8.442, 21.73], [8.784, 6.693, 18.728], [3.81, 1.726, 23.116], [1.802, 2.981, 16.859], [3.812, 3.19, 21.722], [1.956, 1.775, 19.77], [7.315, 6.975, 23.125], [0.318, 8.446, 21.728], [0.32, 5.723, 21.536], [7.308, 3.196, 21.728], [0.288, 0.76, 19.406], [0.318, 6.979, 23.118], [2.067, 9.564, 22.021], [3.82, 5.719, 21.539], [5.433, 8.645, 17.732], [7.789, 1.342, 14.966], [5.864, 6.988, 19.089], [7.311, 1.729, 23.119], [9.07, 8.126, 23.55], [1.596, 1.642, 15.386], [9.112, 4.44, 19.864], [7.945, 9.512, 14.805], [7.598, 6.066, 16.024], [3.487, 6.356, 16.043], [4.153, 9.588, 14.657], [6.882, 0.128, 10.208], [2.604, 4.203, 15.347], [0.192, 1.987, 17.677], [5.976, 10.284, 16.127], [9.788, 3.015, 13.909], [7.156, 4.279, 18.013], [9.319, 7.892, 16.05], [7.199, 3.372, 13.616], [0.399, 8.336, 14.75], [3.658, 1.581, 11.898], [1.393, 9.905, 11.651]]}, "structure_after_r2SCAN": {"cell_angstrom": [10.5, 10.5, 29.0], "elements": "Si Si O O O Si O Si Si O O Si O O Si O O O O O O Si O O Si Si Si Si O O O Si O O O O Si O Si O O O O O Si O O O Si O O Si O Si O O Si O O O Si O Si O O O O O Si O Si O O O O Hf O Hf O Hf O O Hf O Hf Hf O O Hf O O O Hf O Hf O Hf O O O Hf O Hf O Hf Hf O Hf O O O O O O O O O O O O Hf O O O O Hf Hf O O Hf O O O Hf Hf Hf O Hf O O Hf O O O Na Na Na Na Sn O O O O O O O Sn Na Na", "tags": "011011000100011110110110101111011001110111111100100100111010000011000100212111112222122221121212211111221112212111212121221212121222212221112211111111111111111", "positions_angstrom": [[5.265, 9.789, 6.506], [7.586, 5.741, 9.548], [0.721, 6.488, 13.718], [4.364, 3.748, 6.91], [8.659, 5.256, 10.686], [8.31, 2.644, 14.472], [2.082, 4.79, 7.561], [4.171, 7.804, 8.519], [0.012, 1.104, 7.232], [0.677, 0.979, 12.739], [4.382, 6.175, 8.238], [0.307, 8.926, 6.241], [2.952, 1.602, 7.715], [10.136, 8.604, 12.597], [8.864, 8.626, 11.66], [5.61, 2.203, 16.005], [6.275, 5.472, 12.776], [5.263, 8.869, 7.883], [2.951, 5.488, 12.938], [8.236, 10.114, 11.55], [6.665, 4.502, 9.031], [3.843, 8.43, 11.644], [1.817, 2.957, 9.425], [0.81, 10.486, 6.344], [0.952, 0.394, 14.288], [8.231, 9.89, 6.478], [1.662, 6.364, 12.433], [6.397, 6.857, 11.968], [4.473, 3.506, 13.471], [10.25, 3.214, 11.326], [0.596, 0.721, 8.73], [5.899, 3.904, 12.774], [8.548, 3.397, 15.855], [3.448, 6.298, 5.87], [4.139, 8.991, 5.579], [7.72, 7.686, 12.416], [0.379, 2.568, 12.65], [7.589, 2.04, 10.014], [2.056, 1.378, 9.048], [2.371, 7.726, 11.883], [5.051, 7.614, 12.363], [1.919, 9.612, 14.019], [6.543, 6.701, 10.354], [10.135, 10.163, 14.872], [10.18, 4.663, 10.622], [1.884, 3.166, 12.838], [1.498, 8.148, 5.45], [10.365, 4.466, 9.037], [6.65, 0.962, 15.989], [6.758, 9.815, 5.819], [2.825, 8.132, 7.66], [6.397, 3.099, 9.799], [8.307, 6.558, 8.33], [2.994, 7.885, 6.053], [4.061, 8.192, 10.049], [2.723, 0.562, 10.192], [2.933, 4.057, 13.701], [8.932, 0.849, 6.869], [0.805, 5.656, 11.23], [9.318, 9.075, 5.552], [3.603, 5.219, 7.13], [0.397, 2.699, 7.122], [4.455, 2.186, 7.517], [5.073, 0.924, 6.68], [5.699, 3.365, 11.255], [9.243, 8.197, 10.099], [5.297, 2.321, 8.916], [10.45, 8.149, 7.659], [1.056, 3.74, 8.231], [3.949, 9.879, 12.282], [9.045, 8.014, 8.489], [8.076, 9.159, 7.911], [2.014, 5.42, 23.265], [5.555, 7.232, 16.062], [9.009, 5.42, 23.261], [9.261, 8.24, 17.801], [3.33, 2.022, 17.695], [3.889, 5.596, 19.178], [3.48, 7.236, 18.164], [7.272, 0.156, 19.162], [9.002, 2.61, 23.321], [2.008, 0.169, 23.271], [0.26, 1.461, 22.899], [0.264, 0.208, 21.315], [8.992, 2.903, 17.809], [9.016, 9.299, 21.801], [9.014, 0.171, 23.273], [0.259, 2.934, 21.513], [3.761, 6.71, 22.897], [5.544, 1.5, 19.064], [5.42, 4.238, 19.701], [5.511, 7.859, 23.324], [7.2, 5.396, 19.237], [5.507, 0.169, 23.257], [2.008, 8.533, 17.766], [7.269, 0.202, 21.315], [2.012, 4.047, 21.794], [0.275, 4.23, 17.49], [2.051, 4.713, 19.616], [7.365, 8.994, 17.894], [5.251, 3.047, 17.777], [5.463, 9.554, 19.634], [9.006, 4.045, 21.795], [7.247, 5.456, 21.315], [0.208, 5.394, 19.108], [3.724, 0.473, 19.164], [8.904, 1.524, 19.378], [5.504, 4.049, 21.798], [2.014, 2.612, 23.322], [0.599, 7.234, 18.527], [2.011, 7.862, 23.323], [0.254, 9.651, 17.632], [2.035, 9.55, 19.652], [3.715, 9.728, 17.538], [7.266, 8.18, 21.512], [7.598, 1.187, 17.33], [5.506, 5.417, 23.276], [9.083, 9.477, 19.658], [3.749, 0.2, 21.31], [1.819, 7.87, 15.924], [5.512, 9.291, 21.794], [5.504, 2.61, 23.322], [3.975, 4.557, 17.51], [3.762, 8.176, 21.504], [8.725, 6.419, 18.455], [3.756, 1.46, 22.891], [1.771, 2.843, 16.728], [3.758, 2.924, 21.496], [1.955, 1.461, 19.589], [7.26, 6.709, 22.899], [0.264, 8.18, 21.502], [0.266, 5.457, 21.31], [7.254, 2.93, 21.502], [0.19, 0.477, 19.184], [0.264, 6.713, 22.893], [2.013, 9.298, 21.796], [3.765, 5.453, 21.313], [5.394, 8.367, 17.592], [7.71, 1.135, 14.725], [5.799, 6.732, 18.902], [7.257, 1.463, 22.893], [9.016, 7.86, 23.325], [1.601, 1.54, 15.221], [9.05, 4.186, 19.62], [7.897, 9.297, 14.586], [7.648, 5.82, 15.802], [3.47, 6.16, 15.861], [4.094, 9.518, 14.664], [6.834, 0.156, 10.238], [2.513, 4.1, 15.24], [0.205, 1.775, 17.554], [5.966, 10.02, 15.917], [9.758, 2.779, 13.777], [7.102, 4.023, 17.793], [9.27, 7.75, 15.841], [7.171, 3.272, 13.5], [0.336, 8.22, 14.6], [3.616, 1.555, 11.889], [1.268, 9.783, 11.352]]}, "run_times": ["melt and quench of 2 cells with the learned potential PET-MAD, 64 runs (159 atoms): 3,221 to 5,228 s each on 4 vCPUs (AMD EPYC, Intel Xeon).", "r²SCAN relaxation, 124 runs (159 atoms): 97 to 925 s each on 16 vCPUs (AMD EPYC, Intel Xeon).", "HSE06 single point, 4 runs (159 atoms): 355 to 766 s each on 16 vCPUs (AMD EPYC, Intel Xeon)."]}